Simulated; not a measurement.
{"formula": "NbPdCu2", "space_group": "Pmmn", "property": "optical response and colour of a metal", "method": {"name": "r²SCAN", "program": "dft", "known_error": "In our tests on 21 metals, its reflectance near 633 nm missed the measured one by 4 percentage points in the median, but by 19 to 28 in copper, TiN and AuAl₂, and in an earlier test by 38 in VN."}, "notes": ["The spectrum is that of independent particles, without local fields or spin–orbit coupling. The free electrons' damping isn't calculated, but taken as 0.1 eV. The transitions between bands are smeared by 0.1 eV, and their lifetimes, which would smooth peaks and dips, are left out.", "A reflectance is a flat surface's at normal incidence, and the colour is that of its mirror reflection in daylight. They and ε are means over polarisations. The film is free-standing and has that mean ε, and the sunlight is AM1.5G. The sphere is far smaller than the wavelength, and a value for a range is a mean over photon energy.", "r²SCAN puts the filled d bands of Cu too high, so any transitions from them begin too low, in a true metal by some tenths of an eV.", "The lowest plasmon is taken as the first energy at which ε₁ rises through zero with an ε₂ under 2, or under 5 if that zero is sharp. The strongest peak of energy loss can lie far higher. Over 8 eV ε₁ often grazes zero, so the plasmon can be many eV wide, and another zero could have counted. Its energy hasn't been tested against measurement."], "values": {"unscreened_plasma_energy_of_free_electrons_eV": 3.86, "least_unscreened_plasma_energy_over_polarisations_eV": 2.77, "polarisation_of_plasmon_and_onset": "along b", "lowest_plasmon_eV": 13.78, "interband_onset_eV": null, "reflectance_percent": {"450 nm": 53, "550 nm": 55, "633 nm": 57, "650 nm": 57}, "permittivity_at_633_nm": {"ε1": 4.1, "ε2": 26}, "interband_ε2": {"0.5 eV": 37, "0.75 eV": 27, "1 eV": 30, "1.25 eV": 34, "1.5 eV": 34, "2 eV": 26, "3 eV": 17, "5 eV": 9.0}, "colour_CIELAB": {"L*": 79, "a*": 1, "b*": 2, "C*": 3}, "sunlight_absorbed_by_an_opaque_piece_percent": 42, "daylight_through_a_10_nm_film_percent": 19, "width_of_hyperbolic_range_eV": 0.0, "absorption_of_a_small_sphere_in_water_um2_per_um3": {"400 to 700 nm": 12, "700 to 1350 nm": 3.7}, "mean_interband_ε2_from_800_to_2500_nm": 32}, "structure": {"origin_choice": 2, "cell": {"a": 4.422, "b": 5.556, "c": 4.537}, "sites": [["Nb", "2a", 0.25, 0.25, 0.1595], ["Pd", "2b", 0.25, 0.75, 0.1693], ["Cu", "4e", 0.25, 0.5019, 0.6582]], "relaxed_in": "r²SCAN", "starting_structure": "a calculated one from the Open Quantum Materials Database"}, "ground_state": {"method": "r²SCAN", "program": "dft", "energy_above_hull_meV_per_atom": 75, "magnetic_order": "none"}, "notes_on_the_results": {"notes": ["The free electrons' plasma energy is 3.86 eV (3.5 along a, 4.9 along b and 2.8 along c). The plasmon is given for light polarised along b, where the crystal conducts best. That polarisation's ε₁ first rises through zero at 2.60 eV, but with an ε₂ of 13 that is too damped to count as a plasmon. The lowest zero that is sharp, or has little loss, is the plasmon at 13.78 eV.", "Up to 8 eV, the mean ε₂ of the transitions between bands has a local peak of 34 at 1.3 eV. For light polarised along b, the ε₂ of the transitions between bands is already over 1 at 0.3 eV, the lowest energy that is looked at, so no onset is given. A clear window, in which it stays under 1 just above the plasmon, is looked for only where the plasmon lies under 5 eV.", "At 633 nm, by axis, ε is 12 + 27i along a, −5.7 + 21i along b and 6.5 + 31i along c. Depending on the polarisation, it reflects 54% along a, 60% along b and 58% along c, a contrast of 6 points.", "The absorption of a small sphere of it in water has no strong, clear peak between 0.5 and 5 eV, but rises to 59 μm² per μm³ by 5 eV. The sphere's plasmon needs ε₁ near −3.5 and a small ε₂.", "From 0.41 eV to 2.59 eV, ε₁ is negative for one polarisation and positive for another, and that is the widest of several such stretches. But to count as hyperbolic it has to be larger in size than ε₂ in both, and no such range is 0.05 eV wide. Within that stretch it comes nearest at 0.76 eV, where ε is 5.9 + 17i along a, −21 + 45i along b and 13 + 28i along c."]}, "run_times": {"this_property": ["r²SCAN single point with independent-particle optics (8 atoms, 500 k-points, 125 bands, k·p interpolation between the k-points): 2.6 min on 4 vCPUs (Intel Xeon)."]}}